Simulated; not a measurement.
{"series": "The ions of MoClₙ(OEt), in the gas", "what_changes": "the number of Cl ligands, n", "about": "These values are gathered from the members' own records, and the series may have further members that aren't given here. A pair of members is compared in the methods that have both. The methods disagree on it if two put it in opposite orders, each by more than any stated margin, and it's otherwise too close to tell if one is within that margin. Signs are counted likewise. A percentage is null where the mean size is within the margin. Agreement between methods doesn't show that they're right.", "quantities": [{"quantity": "the vertical ionisation energy, in eV", "methods_and_checks": ["Single points in PySCF, in a triple-zeta basis with diffuse functions (quadruple zeta for CCSD(T)), on ωB97X-D3(BJ) structures, with a shared spin–orbit shift and, unless the value is vertical, zero-point energy. A member may never have been made. The check that follows covers only the members that are marked as within it. On 24 measured vertical ionisation energies of transition metals' compounds (d⁰ and d¹⁰ halides and oxides, metallocenes and two carbonyls), ωB97M-V is off by a mean of 0.22 eV (2.3%), which passes the limit of 5% that was set beforehand, as do its trends."], "members": [{"member": "Mo(OEt)", "note": "In r²SCAN-D4, Mo(OEt)⁺ at the neutral's structure slid away from the electronic state that it started in.", "ωB97M-V": 7.17, "PBE0-D3(BJ)": 7.28, "r²SCAN-D4": 7.26, "B2GP-PLYP-D3(BJ)": 7.2, "CCSD(T)": 7.32}, {"member": "MoCl(OEt)", "ωB97M-V": 7.78, "PBE0-D3(BJ)": 7.76, "r²SCAN-D4": 7.66, "B2GP-PLYP-D3(BJ)": 7.69, "CCSD(T)": 7.77}, {"member": "MoCl2(OEt)", "ωB97M-V": 8.6, "PBE0-D3(BJ)": 8.49, "r²SCAN-D4": 8.23, "B2GP-PLYP-D3(BJ)": 8.36, "CCSD(T)": 8.46}, {"member": "MoCl3(OEt)", "ωB97M-V": 8.48, "PBE0-D3(BJ)": 8.28, "r²SCAN-D4": 7.99, "B2GP-PLYP-D3(BJ)": 8.01, "CCSD(T)": 8.2}, {"member": "MoCl4(OEt)", "note": "ωB97M-V lies 0.34 eV outside the other functionals' range for this value, so the main value is unsure. In smaller compounds of transition metals where it did so, CCSD(T) usually lay towards the others.", "ωB97M-V": 9.11, "PBE0-D3(BJ)": 8.77, "r²SCAN-D4": 8.38, "B2GP-PLYP-D3(BJ)": 8.41}], "agreement": {"margin": 0.05, "all methods": {"on_each_member's_sign": {"agree": 5, "disagree": 0}, "on_each_pair's_order": {"agree": 9, "disagree": 0, "too_close_to_tell": 1}}, "PBE0-D3(BJ) against ωB97M-V": {"on_each_member's_sign": {"agree": 5, "disagree": 0}, "on_each_pair's_order": {"agree": 10, "disagree": 0}, "mean_difference": -0.112, "mean_absolute_difference_as_percent_of_the_mean_size": 1.9, "mean_absolute_difference_in_changes_between_members_as_percent_of_their_mean_size": 23.0}, "r²SCAN-D4 against ωB97M-V": {"on_each_member's_sign": {"agree": 5, "disagree": 0}, "on_each_pair's_order": {"agree": 10, "disagree": 0}, "mean_difference": -0.324, "mean_absolute_difference_as_percent_of_the_mean_size": 4.4, "mean_absolute_difference_in_changes_between_members_as_percent_of_their_mean_size": 42.8}, "B2GP-PLYP-D3(BJ) against ωB97M-V": {"on_each_member's_sign": {"agree": 5, "disagree": 0}, "on_each_pair's_order": {"agree": 9, "disagree": 0, "too_close_to_tell": 1}, "mean_difference": -0.294, "mean_absolute_difference_as_percent_of_the_mean_size": 3.7, "mean_absolute_difference_in_changes_between_members_as_percent_of_their_mean_size": 39.1}, "CCSD(T) against ωB97M-V": {"on_each_member's_sign": {"agree": 4, "disagree": 0}, "on_each_pair's_order": {"agree": 6, "disagree": 0}, "mean_difference": -0.07, "mean_absolute_difference_as_percent_of_the_mean_size": 1.8, "mean_absolute_difference_in_changes_between_members_as_percent_of_their_mean_size": 28.5}}}, {"quantity": "the adiabatic ionisation energy, in eV", "methods_and_checks": ["Single points in PySCF, in a triple-zeta basis with diffuse functions (quadruple zeta for CCSD(T)), on ωB97X-D3(BJ) structures, with a shared spin–orbit shift and, unless the value is vertical, zero-point energy. A member may never have been made. Each ion has the lowest form that any start reached. Other isomers weren't searched for, and may lie lower. The check that follows covers only the members that are marked as within it. On 23 measured adiabatic ionisation energies of transition metals' compounds (small oxides, carbonyls, Cp compounds and three monofluorides), ωB97M-V is off by a mean of 0.22 eV (2.9%), which passes the limit of 5% that was set beforehand, as do its trends."], "members": [{"member": "Mo(OEt)", "ωB97M-V": 7.01, "PBE0-D3(BJ)": 7.05, "r²SCAN-D4": 7.05, "B2GP-PLYP-D3(BJ)": 6.92, "CCSD(T)": 6.99}, {"member": "MoCl(OEt)", "ωB97M-V": 7.34, "PBE0-D3(BJ)": 7.3, "r²SCAN-D4": 7.19, "B2GP-PLYP-D3(BJ)": 7.17, "CCSD(T)": 7.25}, {"member": "MoCl2(OEt)", "ωB97M-V": 7.96, "PBE0-D3(BJ)": 7.85, "r²SCAN-D4": 7.68, "B2GP-PLYP-D3(BJ)": 7.71, "CCSD(T)": 7.83}, {"member": "MoCl3(OEt)", "ωB97M-V": 8.08, "PBE0-D3(BJ)": 7.92, "r²SCAN-D4": 7.73, "B2GP-PLYP-D3(BJ)": 7.71, "CCSD(T)": 7.9}, {"member": "MoCl4(OEt)", "note": "In ωB97M-V the form found of MoCl4(OEt)⁺ lies 0.35 eV above MoCl4 and OEt⁺ (rearranged), so it's at best metastable, and a loose complex of those would be lower. ωB97M-V lies 0.31 eV outside the other functionals' range for this value, so the main value is unsure. In smaller compounds of transition metals where it did so, CCSD(T) usually lay towards the others.", "ωB97M-V": 8.79, "PBE0-D3(BJ)": 8.48, "r²SCAN-D4": 8.18, "B2GP-PLYP-D3(BJ)": 8.15}], "agreement": {"margin": 0.05, "all methods": {"on_each_member's_sign": {"agree": 5, "disagree": 0}, "on_each_pair's_order": {"agree": 9, "disagree": 0, "too_close_to_tell": 1}}, "PBE0-D3(BJ) against ωB97M-V": {"on_each_member's_sign": {"agree": 5, "disagree": 0}, "on_each_pair's_order": {"agree": 10, "disagree": 0}, "mean_difference": -0.116, "mean_absolute_difference_as_percent_of_the_mean_size": 1.7, "mean_absolute_difference_in_changes_between_members_as_percent_of_their_mean_size": 19.1}, "r²SCAN-D4 against ωB97M-V": {"on_each_member's_sign": {"agree": 5, "disagree": 0}, "on_each_pair's_order": {"agree": 9, "disagree": 0, "too_close_to_tell": 1}, "mean_difference": -0.27, "mean_absolute_difference_as_percent_of_the_mean_size": 3.6, "mean_absolute_difference_in_changes_between_members_as_percent_of_their_mean_size": 34.9}, "B2GP-PLYP-D3(BJ) against ωB97M-V": {"on_each_member's_sign": {"agree": 5, "disagree": 0}, "on_each_pair's_order": {"agree": 9, "disagree": 0, "too_close_to_tell": 1}, "mean_difference": -0.304, "mean_absolute_difference_as_percent_of_the_mean_size": 3.9, "mean_absolute_difference_in_changes_between_members_as_percent_of_their_mean_size": 30.2}, "CCSD(T) against ωB97M-V": {"on_each_member's_sign": {"agree": 4, "disagree": 0}, "on_each_pair's_order": {"agree": 6, "disagree": 0}, "mean_difference": -0.105, "mean_absolute_difference_as_percent_of_the_mean_size": 1.4, "mean_absolute_difference_in_changes_between_members_as_percent_of_their_mean_size": 13.6}}}, {"quantity": "the adiabatic electron affinity, in eV", "methods_and_checks": ["Single points in PySCF, in a triple-zeta basis with diffuse functions (quadruple zeta for CCSD(T)), on ωB97X-D3(BJ) structures, with a shared spin–orbit shift and, unless the value is vertical, zero-point energy. A member may never have been made. Each ion has the lowest form that any start reached. Other isomers weren't searched for, and may lie lower. The check that follows covers only the members that are marked as within it. On 36 measured adiabatic electron affinities of transition metals' compounds (mostly oxides and carbonyls, with only two halides), ωB97M-V is off by a mean of 0.20 eV (9.8%), which passes the limit of 12% that was set beforehand, as do its trends."], "members": [{"member": "Mo(OEt)", "ωB97M-V": 0.76, "PBE0-D3(BJ)": 0.51, "r²SCAN-D4": 0.48, "B2GP-PLYP-D3(BJ)": 0.63, "CCSD(T)": 0.81}, {"member": "MoCl(OEt)", "ωB97M-V": 1.41, "PBE0-D3(BJ)": 1.45, "r²SCAN-D4": 1.41, "B2GP-PLYP-D3(BJ)": 1.4, "CCSD(T)": 1.5}, {"member": "MoCl2(OEt)", "ωB97M-V": 1.72, "PBE0-D3(BJ)": 1.62, "r²SCAN-D4": 1.57, "B2GP-PLYP-D3(BJ)": 1.6, "CCSD(T)": 1.7}, {"member": "MoCl3(OEt)", "ωB97M-V": 2.49, "PBE0-D3(BJ)": 2.28, "r²SCAN-D4": 2.14, "B2GP-PLYP-D3(BJ)": 2.24, "CCSD(T)": 2.41}, {"member": "MoCl4(OEt)", "ωB97M-V": 3.77, "PBE0-D3(BJ)": 3.52, "r²SCAN-D4": 3.33, "B2GP-PLYP-D3(BJ)": 3.4}], "agreement": {"margin": 0.05, "all methods": {"on_each_member's_sign": {"agree": 5, "disagree": 0}, "on_each_pair's_order": {"agree": 10, "disagree": 0}}, "PBE0-D3(BJ) against ωB97M-V": {"on_each_member's_sign": {"agree": 5, "disagree": 0}, "on_each_pair's_order": {"agree": 10, "disagree": 0}, "mean_difference": -0.154, "mean_absolute_difference_as_percent_of_the_mean_size": 8.4, "mean_absolute_difference_in_changes_between_members_as_percent_of_their_mean_size": 10.3}, "r²SCAN-D4 against ωB97M-V": {"on_each_member's_sign": {"agree": 5, "disagree": 0}, "on_each_pair's_order": {"agree": 10, "disagree": 0}, "mean_difference": -0.244, "mean_absolute_difference_as_percent_of_the_mean_size": 12.0, "mean_absolute_difference_in_changes_between_members_as_percent_of_their_mean_size": 15.2}, "B2GP-PLYP-D3(BJ) against ωB97M-V": {"on_each_member's_sign": {"agree": 5, "disagree": 0}, "on_each_pair's_order": {"agree": 10, "disagree": 0}, "mean_difference": -0.176, "mean_absolute_difference_as_percent_of_the_mean_size": 8.7, "mean_absolute_difference_in_changes_between_members_as_percent_of_their_mean_size": 12.0}, "CCSD(T) against ωB97M-V": {"on_each_member's_sign": {"agree": 4, "disagree": 0}, "on_each_pair's_order": {"agree": 6, "disagree": 0}, "mean_difference": 0.01, "mean_absolute_difference_as_percent_of_the_mean_size": 3.8, "mean_absolute_difference_in_changes_between_members_as_percent_of_their_mean_size": 10.5}}}, {"quantity": "the peak of the total cross section for ionisation by electrons, in Å²", "methods_and_checks": ["The binary-encounter-Bethe (BEB) model, on PySCF's Hartree–Fock orbitals with its threshold moved to DFT's ionisation energy, or on G₀W₀'s levels from ωB97X-D3(BJ). Both have core potentials beyond Ne. On 1 measured peak cross section of a transition metal's compound, BEB on Hartree–Fock's levels is off by 0.30 Å² (2.0%), but that is too few to judge."], "members": [{"member": "Mo(OEt)", "BEB on Hartree–Fock's levels": 12.6, "BEB on G₀W₀'s levels": 14.9}, {"member": "MoCl(OEt)", "BEB on Hartree–Fock's levels": 14.7, "BEB on G₀W₀'s levels": 17.1}, {"member": "MoCl2(OEt)", "BEB on Hartree–Fock's levels": 16.7, "BEB on G₀W₀'s levels": 19.6}, {"member": "MoCl3(OEt)", "BEB on Hartree–Fock's levels": 19.0, "BEB on G₀W₀'s levels": 22.5}, {"member": "MoCl4(OEt)", "BEB on Hartree–Fock's levels": 22.0, "BEB on G₀W₀'s levels": 26.1}], "agreement": {"BEB on G₀W₀'s levels against BEB on Hartree–Fock's levels": {"on_each_member's_sign": {"agree": 5, "disagree": 0}, "on_each_pair's_order": {"agree": 10, "disagree": 0}, "mean_difference": 3.04, "mean_absolute_difference_as_percent_of_the_mean_size": 17.9, "mean_absolute_difference_in_changes_between_members_as_percent_of_their_mean_size": 20.3}}}, {"quantity": "the mean static electronic polarisability, in Å³", "methods_and_checks": ["ωB97M-V without its VV10 term, in PySCF, with all electrons in x2c-TZVPPall and diffuse functions. The polarisability is the electronic part alone, from the dipole in small static fields. The check that follows covers only the members that are marked as within it. On 16 measured polarisabilities (of hydrides, halides, three metallocenes and OsO4), ωB97M-V is off by a mean of 0.31 Å³ (3.6%), which passes the limit of 6% that was set beforehand, as do its trends."], "members": [{"member": "Mo(OEt)", "ωB97M-V": 14.1}, {"member": "MoCl(OEt)", "ωB97M-V": 13.5}, {"member": "MoCl2(OEt)", "ωB97M-V": 14.6}, {"member": "MoCl3(OEt)", "ωB97M-V": 17.2}, {"member": "MoCl4(OEt)", "ωB97M-V": 20.3}]}]}